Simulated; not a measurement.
{"formula": "Rb2WS4", "space_group": "Pnma", "property": "spin–orbit splittings at the band edges", "method": {"name": "r²SCAN with spin–orbit coupling", "program": "dft", "known_error": "In our tests on 11 semiconductors with no atom heavier than tellurium, r²SCAN's split-off energies were typically 5% under the measured ones (in Carrier and Wei, arXiv:cond-mat/0403409), while its gaps are usually too narrow, and its spin splittings have had only one test against measurement (Sakano et al., arXiv:1205.3005)."}, "notes": ["The bands, and so the gap, were made self-consistent with spin–orbit coupling, with no atom moved.", "The crystal has an inversion, which with time reversal keeps every level twofold, so no band's spins are split.", "The remaining notes are on the crystal's structure and ground state.", "The gap in r²SCAN+rVV10 is typically 20 to 30% too narrow, by our tests."], "structure": {"cell": {"a": 9.624, "b": 6.993, "c": 12.384}, "sites": [["Rb", "4c", 0.0412, 0.25, 0.1664], ["Rb", "4c", 0.3404, 0.25, 0.8908], ["W", "4c", 0.2517, 0.25, 0.5727], ["S", "4c", 0.213, 0.25, 0.3984], ["S", "4c", 0.4764, 0.25, 0.6075], ["S", "8d", 0.1549, 0.503, 0.6438]], "relaxed_in": "r²SCAN+rVV10", "starting_structure": "a measured one from the Crystallography Open Database"}, "values": {"r²SCAN_gap_without_the_coupling_eV": 2.2, "r²SCAN_gap_with_the_coupling_eV": 2.19, "valence_top_at": "Γ", "conduction_bottom_at": "Γ", "valence_spin_splitting_meV": 0, "valence_spin_splitting_coefficient_α_eV_Å": 0, "conduction_spin_splitting_meV": 0, "conduction_spin_splitting_coefficient_α_eV_Å": 0}, "ground_state": {"method": "r²SCAN+rVV10", "program": "dft", "energy_above_hull_meV_per_atom": 0, "magnetic_order": "none"}, "notes_on_the_results": {"notes": ["Without the coupling, neither edge is a threefold level that lies clear of the other bands, so no split-off energy is given."]}, "run_times": {"this_property": ["r²SCAN single point (28 atoms, 12 k-points): 19 s on 4 vCPUs (AMD EPYC).", "r²SCAN single point (28 atoms, 48 k-points): 16 s on 16 vCPUs (AMD EPYC).", "r²SCAN single point with band energies (28 atoms, 12 k-points, bands at 47 k-points): 21 s on 16 vCPUs (AMD EPYC).", "r²SCAN single point with band energies (28 atoms, 12 k-points, bands at 4 k-points): 22 s on 4 vCPUs (AMD EPYC).", "r²SCAN+SOC single point with band energies (28 atoms, 12 k-points, with a search for the band edges over many further k-points): 35 s on 16 vCPUs (AMD EPYC).", "Together these used 22 vCPU-minutes."]}}